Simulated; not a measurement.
{"material": "amorphous As₁₉Ge₁₁Se₇₀", "family": "infrared chalcogenide glasses", "design": {"base": "Se", "second": "As", "second_percent": 19, "third": "Ge", "third_percent": 11, "fourth": null, "fourth_percent": 0}, "nominal_atomic_percent": {"As": 19.0, "Ge": 11.0, "Se": 70.0}, "method": "One cell of this glass, which learned potentials quenched from the melt and DFT then relaxed. One cell's values scatter about the glass's. The melts were cooled under a load, which was chosen to bring six trial glasses near their measured densities. So fast a quench leaves more disorder than a real glass has, and the composition may really crystallise or unmix. VASP then calculated the cells in r²SCAN+rVV10 at one k-point, without spin. A cell counts as relaxed if no force is over 0.15 eV/Å. A learned potential proposes how the ions follow a strain or a field, and directions in which it slides are pinned. That can leave one cell's modulus a fifth too high. The moduli are Voigt's averages, an upper bound. Neighbours are counted within 0.4 Å of the sum of their covalent radii but not across four-membered rings, and their means are over the atoms. The mean bond length averages each kind of bond's median. The formation energy is from the elements' crystals and molecules, whose runs had their own cutoff and k-meshes, with no correction. The electrons' responses are plain r²SCAN's. The spectrum is of independent electrons on a finer mesh, with the empty bands raised by HSE06's shift. Tauc's line is fitted where α is 100,000 to 400,000 per cm. The index is at 1550 nm, from that spectrum alone. The index leaves out the defects' absorption, below the Tauc gap or under 0.25 eV in r²SCAN. A nearly gapless cell's index can be a fifth from the others'.", "check_against_measurements": {"summary": "Against measurements on chalcogenide films and glasses, this method's mean error, and its root-mean-square error in a change, were: density 3% low and 4% (32 cases, and 1 with no value); Young's modulus 14% low and 20% (32 cases); index 7% high and 11% (18 cases); dielectric constant κ 4% high and 24% (8 cases, and 2 with no value); Tauc gap 22% low and 29% (27 cases). Over amorphous materials of all sorts, they were 1% high and 2% for 50 bond lengths, and 1% high and 13% for 53 coordination numbers. Between like materials the Tauc gap did no better than predicting no change. There were too few cases to judge dielectric constant κ. No formation energy or thermal conductivity was compared.", "properties": {"density": {"bar": "met", "least_change_taken_as_resolved": "10%"}, "Young's modulus": {"bar": "missed, with an error in a change of 20%, against a bar of 13% and 44% for predicting no change", "least_change_taken_as_resolved": "22%"}, "refractive index": {"bar": "missed, with an error in a change of 11%, against a bar of 3.5% and 22% for predicting no change", "least_change_taken_as_resolved": "13%"}, "mean bond length": {"bar": "missed, with an error in a change of 2.7% among films, against a bar of 2% and 22% for predicting no change", "least_change_taken_as_resolved": "4%"}, "mean coordination number": {"bar": "missed, with an error in a change of 13% (15% among films), against a bar of 10% and 69% for predicting no change", "least_change_taken_as_resolved": "17%"}}, "failed": {"Tauc gap, between like materials": "an error in a change of 29%, against a bar of 9% and 24% for predicting no change"}}, "atoms_in_the_cell": {"As": 20, "Ge": 11, "Se": 72}, "density_g_per_cm3": 4.27, "youngs_modulus_gpa": 14.287, "mean_coordination": 2.408, "mean_bond_length_angstrom": 2.402, "formation_energy_ev_per_atom": -0.068, "static_dielectric_constant": 12.008, "refractive_index": 2.647, "tauc_gap_ev": 1.75, "bulk_modulus_gpa": 11.402, "shear_modulus_gpa": 5.533, "electronic_dielectric_constant": 8.57, "hse06_gap_between_levels_at_gamma_ev": 0.544, "failures": [], "structure_from_the_learned_potential": {"cubic_cell_side_angstrom": 14.706, "positions_angstrom": {"As": [[12.122, 13.263, 9.067], [8.781, 4.004, 9.031], [6.546, 2.678, 0.261], [13.079, 0.766, 4.199], [3.92, 3.616, 7.796], [2.858, 4.797, 3.536], [12.607, 11.312, 1.259], [1.695, 7.435, 13.642], [3.882, 13.052, 9.619], [0.958, 14.25, 8.453], [11.11, 6.476, 13.502], [0.464, 9.478, 3.217], [7.079, 0.124, 10.348], [12.077, 8.431, 7.928], [1.912, 12.174, 0.911], [3.289, 11.121, 4.87], [11.319, 4.032, 4.475], [8.169, 7.419, 0.898], [11.064, 1.533, 10.909], [8.579, 2.091, 5.918]], "Ge": [[1.425, 2.118, 5.745], [12.645, 2.119, 13.963], [5.419, 12.246, 1.899], [5.992, 9.312, 3.903], [6.563, 11.351, 11.34], [0.815, 6.983, 10.611], [9.863, 10.611, 9.498], [7.733, 0.18, 3.276], [5.105, 8.081, 12.103], [14.112, 14.179, 14.504], [10.342, 13.396, 3.575]], "Se": [[1.534, 2.781, 3.491], [0.853, 9.997, 0.843], [7.813, 10.297, 13.067], [14.619, 6.42, 2.674], [1.09, 9.069, 7.84], [4.487, 10.179, 11.134], [6.258, 6.262, 8.979], [0.214, 1.693, 14.51], [4.384, 1.941, 1.055], [7.816, 3.764, 2.087], [4.627, 6.175, 10.757], [12.287, 2.322, 5.884], [13.126, 6.921, 10.608], [5.066, 9.369, 7.354], [3.393, 3.733, 14.55], [11.866, 14.581, 13.774], [6.895, 8.426, 8.635], [6.615, 7.019, 3.961], [2.619, 12.694, 7.595], [4.289, 13.096, 3.764], [14.284, 12.273, 8.736], [12.135, 13.435, 5.106], [6.739, 14.177, 1.235], [5.55, 14.416, 8.541], [3.47, 1.5, 6.727], [8.82, 7.323, 3.201], [7.071, 10.524, 2.177], [6.448, 10.532, 5.895], [0.176, 3.47, 7.285], [13.998, 8.954, 6.372], [7.704, 11.65, 9.274], [6.076, 13.544, 12.158], [10.832, 2.733, 8.844], [5.584, 4.764, 14.282], [10.35, 8.247, 0.265], [8.521, 5.08, 0.185], [12.329, 3.312, 11.935], [3.681, 9.254, 3.413], [1.79, 3.68, 8.991], [6.641, 1.966, 4.376], [11.971, 6.023, 7.635], [12.808, 9.965, 3.213], [1.333, 6.266, 4.589], [7.483, 8.087, 12.371], [0.384, 0.022, 5.314], [11.626, 3.414, 0.972], [1.632, 5.442, 12.225], [12.87, 7.934, 12.73], [10.468, 11.187, 7.186], [10.527, 9.049, 6.213], [11.33, 11.871, 10.897], [9.889, 8.352, 9.866], [4.054, 7.704, 14.194], [1.583, 6.802, 8.377], [9.943, 0.882, 2.673], [8.16, 3.395, 11.341], [10.293, 11.797, 1.829], [1.457, 8.968, 11.715], [0.975, 12.763, 13.437], [12.414, 5.999, 5.299], [4.137, 11.674, 14.702], [6.142, 2.208, 11.21], [2.248, 14.542, 10.524], [7.211, 2.553, 7.864], [8.3, 13.175, 4.797], [3.829, 5.186, 6.065], [12.74, 5.337, 0.206], [1.573, 5.286, 1.283], [1.019, 11.577, 4.317], [13.094, 0.411, 10.237], [13.821, 13.294, 1.985], [9.228, 4.379, 5.636]]}}, "structure_relaxed_by_dft": {"cubic_cell_side_angstrom": 14.589, "positions_angstrom": {"As": [[12.033, 13.139, 9.082], [8.981, 3.859, 8.947], [6.589, 2.669, 0.236], [12.808, 0.925, 4.025], [3.81, 3.309, 8.063], [3.153, 5.051, 4.22], [12.512, 11.151, 1.281], [1.607, 7.618, 13.425], [3.942, 12.885, 9.567], [0.937, 13.988, 8.437], [11.135, 6.481, 13.362], [0.176, 9.364, 3.628], [7.172, 0.01, 10.271], [11.731, 8.319, 7.917], [1.695, 11.928, 0.893], [3.207, 10.984, 4.851], [10.916, 4.251, 4.231], [8.134, 7.211, 0.809], [11.106, 1.499, 10.956], [8.459, 2.109, 5.821]], "Ge": [[1.366, 2.193, 5.694], [12.757, 2.231, 13.913], [5.205, 12.123, 1.793], [5.823, 9.222, 3.753], [6.557, 11.138, 11.195], [0.855, 7.081, 10.373], [9.703, 10.561, 9.32], [7.482, 0.172, 3.251], [5.116, 7.902, 11.989], [13.91, 14.013, 14.41], [10.132, 13.314, 3.474]], "Se": [[1.997, 3.02, 3.588], [0.747, 9.721, 1.035], [7.965, 10.072, 12.792], [0.229, 6.308, 2.917], [1.16, 9.155, 7.543], [4.501, 9.964, 10.976], [6.323, 5.92, 9.004], [0.419, 1.525, 14.283], [4.408, 1.807, 0.858], [7.701, 3.748, 2.183], [4.555, 6.013, 10.643], [12.103, 2.634, 5.609], [13.027, 6.866, 10.349], [4.903, 8.881, 7.102], [3.394, 3.855, 0.09], [11.671, 0.102, 13.898], [6.838, 8.041, 8.296], [6.485, 6.951, 3.829], [2.642, 12.48, 7.553], [4.149, 12.974, 3.708], [14.137, 12.021, 8.761], [11.87, 13.531, 5.058], [6.506, 14.093, 1.169], [5.547, 14.352, 8.487], [3.258, 1.344, 6.828], [8.702, 7.339, 3.143], [6.918, 10.461, 2.051], [6.225, 10.338, 5.824], [0.048, 3.469, 7.228], [13.915, 8.825, 6.152], [7.537, 11.479, 9.053], [6.077, 13.328, 12.046], [10.967, 2.451, 8.756], [5.542, 4.74, 14.17], [10.308, 8.171, 0.288], [8.746, 4.859, 0.34], [12.36, 3.362, 11.869], [3.494, 9.205, 3.234], [1.65, 3.73, 8.981], [6.412, 1.925, 4.448], [11.902, 5.929, 7.455], [12.452, 9.984, 3.352], [1.233, 6.214, 5.092], [7.51, 7.846, 12.172], [0.264, 0.185, 5.103], [12.082, 3.653, 1.11], [1.642, 5.58, 12.036], [12.695, 8.041, 12.384], [10.471, 11.099, 7.067], [10.277, 8.971, 6.085], [11.082, 11.748, 10.844], [9.819, 8.232, 9.606], [3.971, 7.745, 14.077], [1.818, 6.973, 8.188], [9.666, 0.915, 2.579], [8.307, 3.343, 11.267], [10.159, 11.729, 1.705], [1.367, 9.109, 11.452], [0.589, 12.345, 13.319], [12.005, 6.219, 5.102], [3.925, 11.537, 14.491], [6.308, 2.142, 11.113], [2.247, 14.301, 10.489], [7.275, 2.458, 7.916], [8.101, 13.015, 4.715], [4.36, 4.878, 6.304], [12.981, 5.553, 0.066], [2.001, 6.237, 1.491], [0.924, 11.527, 4.356], [13.1, 0.226, 10.417], [13.686, 13.164, 2.031], [8.939, 4.447, 5.595]]}}, "run_times": ["melt and quench on a learned NEP in LAMMPS, and an anneal on PET-MAD-S 1.6, 6 runs (97 to 103 atoms): 721 to 846 s each on 4 vCPUs (Intel Xeon).", "r²SCAN+rVV10 relaxation in VASP, 6 runs (97 to 103 atoms): 329 to 1,596 s each on 16 vCPUs (AMD EPYC, Intel Xeon).", "r²SCAN response to a field in VASP, 4 runs (97 to 103 atoms): 1,169 to 3,361 s each on 16 vCPUs (AMD EPYC, Intel Xeon).", "r²SCAN+rVV10 force constants in VASP, 4 runs (97 to 103 atoms): 451 to 747 s each on 16 vCPUs (AMD EPYC, Intel Xeon).", "r²SCAN+rVV10 elastic constants in VASP, 6 runs (97 to 103 atoms): 667 to 1,955 s each on 16 vCPUs (AMD EPYC, Intel Xeon).", "HSE06 levels in VASP, 4 runs (97 to 103 atoms): 181 to 283 s each on 16 vCPUs (AMD EPYC, Intel Xeon).", "r²SCAN optical spectrum in VASP, 4 runs (97 to 103 atoms): 365 to 752 s each on 16 vCPUs (AMD EPYC, Intel Xeon)."]}